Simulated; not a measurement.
{"formula": "Rh2Si", "space_group": "Pnma", "property": "relaxed structure and ground state", "method": {"name": "PBE", "program": "dft", "in_general": "The crystal is relaxed with density functional theory in a plane-wave PAW code, using PBE, a GGA functional, with spin. DFT starts from a learned potential's guess (PET-MAD or PET-OMat) where that lies near the starting structure, and from the starting structure too where the guess goes far. A few collinear magnetic orders are tried wherever a moment survives, and the relaxation keeps the starting symmetry unless such an order lowers it. All this is at 0 K, for perfectly ordered crystals, without zero-point energy, spin–orbit coupling, a Hubbard U or long-range dispersion forces."}, "values": {"volume_Å3_per_atom": 13.41, "density_g_per_cm3": 9.65, "formation_energy_eV_per_atom": -0.72, "band_gap_eV": 0.0, "magnetic_order": "none"}, "structure": {"cell": {"a": 5.476, "b": 3.956, "c": 7.43}, "sites": [["Rh", "4c", 0.0261, 0.25, 0.1971], ["Rh", "4c", 0.1594, 0.25, 0.5701], ["Si", "4c", 0.2217, 0.25, 0.8942]], "relaxed_in": "PBE", "starting_structure": "a calculated one from the Materials Project", "before_relaxation": {"space_group": "Pnma", "cell": {"a": 5.457, "b": 3.926, "c": 7.376}, "sites": [["Rh", "4c", 0.027, 0.25, 0.1964], ["Rh", "4c", 0.159, 0.25, 0.5699], ["Si", "4c", 0.2232, 0.25, 0.8937]]}}, "notes_on_the_results": {"notes": ["Relaxed Rh₂Si: space group Pnma, 12 atoms in the primitive cell, 13.41 Å³ per atom, 9.65 g/cm³", "Neighbours: Rh1 has 5 Si (3 at 2.49 and 2 at 2.82 Å) and 8 Rh at 2.79 to 2.87 Å. Rh2 has 5 Si (4 at 2.41 to 2.46 and 1 at 3.09 Å) and 8 Rh at 2.79 to 2.87 Å. Si has 10 Rh (7 at 2.41 to 2.49 and 3 at 2.82 to 3.09 Å). The shortest Si–Si distance is 3.48 Å.", "Formation energy: −0.720 eV per atom, from fcc Rh (space group Fm-3m) and Si (space group Fd-3m).", "Magnetism: no moments. No lower state came from starting with parallel or opposed spins.", "Band gap (PBE): none, so it is a metal. The density of states at the Fermi level, averaged over about 0.1 eV, is 0.83 per eV per atom."]}, "run_times": {"this_calculation": ["PBE single point, 11 runs (12 atoms): from 6 s (60 k-points, spin-polarised) to 24 s (210 k-points, spin-polarised, light settings) on 4 vCPUs (AMD EPYC), summing to 2.5 min.", "PBE relaxation (12 atoms, 240 k-points, 7 steps): 10 s on 16 vCPUs (AMD EPYC).", "PBE single point with band energies (12 atoms, 280 k-points, bands at 254 k-points): 6 s on 16 vCPUs (AMD EPYC).", "Together these used 14 vCPU-minutes."]}}